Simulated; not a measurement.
{"series": "Hf on the Si site of amorphous SiO₂ in a stack of monoclinic HfO₂(001) on amorphous SiO₂, by its depth at interface 2, monoclinic HfO₂(001) over amorphous SiO₂", "what_changes": "its depth, and with it the local bonds and strain, and the potential of any built-in field, which in a glass is an accident of this small cell", "about": "These values are gathered from the members' own records, and the series may have further members that aren't given here. A pair of members is compared in the methods that have both. The methods disagree on it if two put it in opposite orders, each by more than any stated margin, and it's otherwise too close to tell if one is within that margin. Signs are counted likewise. A percentage is null where the mean size is within the margin. Agreement between methods doesn't show that they're right.", "quantities": [{"quantity": "the formation energy of charge 0, in eV, with atoms exchanged with their elements", "methods_and_checks": ["Plane-wave PAW DFT, with waves that fade out about a cutoff of 510 eV and end at 561, the one k-point (¼, ¼, ¼) and 0.01 eV of Gaussian smearing. The meta-GGA r²SCAN and the screened hybrid HSE06 each relaxed all the atoms, at a fixed lattice. Each cell is a periodic stack of 200 to 350 atoms or so, and a charge's images are corrected for in a model of layered dielectrics. Each charge has the lowest form that a search found near that site with the charge kept at the defect. Where a level lies outside the stack's gap, one of its charges is only metastable, and may lie several eV over a form that gives its carrier to the bands. A layer's band edges are calculated apart, in the same functional on a k-mesh, and lined up by the potential at its inner atoms. They are the bulk material's, and lack a thin layer's confinement, though a monolayer's are those of the lone sheet. A crystal's have r²SCAN's shift from spin–orbit coupling, which nothing else has, and a glass's lie in the tails of its bands. Against 10 measured levels of dangling bonds at Si and SiC under SiO₂, HSE06 was 0.58 eV off on average (28% of the gap). That failed our check, as it did no better between like cases than predicting no change. On Si its +1/0 levels were on average 0.31 eV too low (28%), and its 0/−1 levels 0.13 eV too high (12%). On SiC those of a C adatom over a second-layer C, which may not be the measured centre, were 2.01 eV too high (62%). Against 46 measured levels of main-group defects in bulk crystals, placed in the middle of such stacks' channels, HSE06 gave a value for 43, and was 0.13 eV off on average (7% of the gap). That missed our marks, but beat predicting no change between like cases. Against 24 measured levels of transition metals placed likewise, HSE06 was 0.18 eV off on average (13% of the gap). That passed our check. Against 9 measured levels in insulators, which are less surely assigned, HSE06 gave a value for 7, and was 0.54 eV off on average (8% of the insulator's calculated gap), mostly too low. That missed our marks, but beat predicting no change between like cases. Against 36 measured valence offsets at insulators, HSE06 was 0.73 eV off on average (36% of their size), mostly too low. That missed our marks, but beat predicting no change between like cases. HSE06's isotropic hyperfine couplings were a median of 22% from 9 measured ones. That missed our marks, but beat predicting no change between like cases."], "members": [{"member": "6.3 Å into the amorphous SiO₂ from interface 2, monoclinic HfO₂(001) over amorphous SiO₂ (at Si158, which was bonded to four O)", "HSE06": -0.78, "HISS": -0.71, "r²SCAN": -0.87}, {"member": "2.6 Å into the amorphous SiO₂ from interface 2, monoclinic HfO₂(001) over amorphous SiO₂ (at Si182, which was bonded to four O)", "note": "In HSE06 these atoms have left their sites in the clean stack, by up to 2.1 Å: in charge +2, Hf268. The energies and levels of such a charge include that rearrangement. In HSE06's charge +2 the stack's own anions have bonded to each other (O150–O208), which takes two holes. A level that makes such a bond may be the stack's own, and the search reaches it beside only some defects.", "HSE06": -0.66, "HISS": -0.64, "r²SCAN": -0.76}, {"member": "1.6 Å into the amorphous SiO₂ from interface 2, monoclinic HfO₂(001) over amorphous SiO₂ (at Si181, which was bonded to four O)", "note": "In HSE06 these atoms have left their sites in the clean stack, by up to 2.0 Å: in charge +1, Hf268; in charge −1 and −2, O229 and O230. The energies and levels of such a charge include that rearrangement. A cell of twice the area moves HSE06's energy of charge −2 by +0.15 eV, so the values aren't converged to better than that.", "HSE06": 0.0, "HISS": 0.07}, {"member": "0.9 Å into the amorphous SiO₂ from interface 2, monoclinic HfO₂(001) over amorphous SiO₂ (at Si187, which was bonded to four O)", "HSE06": -1.53, "HISS": -1.52, "r²SCAN": -1.69}]}, {"quantity": "the level 0/−1, in eV over the valence edge of monoclinic HfO₂", "methods_and_checks": ["Plane-wave PAW DFT, with waves that fade out about a cutoff of 510 eV and end at 561, the one k-point (¼, ¼, ¼) and 0.01 eV of Gaussian smearing. The meta-GGA r²SCAN and the screened hybrid HSE06 each relaxed all the atoms, at a fixed lattice. Each cell is a periodic stack of 200 to 350 atoms or so, and a charge's images are corrected for in a model of layered dielectrics. Each charge has the lowest form that a search found near that site with the charge kept at the defect. Where a level lies outside the stack's gap, one of its charges is only metastable, and may lie several eV over a form that gives its carrier to the bands. A layer's band edges are calculated apart, in the same functional on a k-mesh, and lined up by the potential at its inner atoms. They are the bulk material's, and lack a thin layer's confinement, though a monolayer's are those of the lone sheet. A crystal's have r²SCAN's shift from spin–orbit coupling, which nothing else has, and a glass's lie in the tails of its bands. Against 10 measured levels of dangling bonds at Si and SiC under SiO₂, HSE06 was 0.58 eV off on average (28% of the gap). That failed our check, as it did no better between like cases than predicting no change. On Si its +1/0 levels were on average 0.31 eV too low (28%), and its 0/−1 levels 0.13 eV too high (12%). On SiC those of a C adatom over a second-layer C, which may not be the measured centre, were 2.01 eV too high (62%). Against 46 measured levels of main-group defects in bulk crystals, placed in the middle of such stacks' channels, HSE06 gave a value for 43, and was 0.13 eV off on average (7% of the gap). That missed our marks, but beat predicting no change between like cases. Against 24 measured levels of transition metals placed likewise, HSE06 was 0.18 eV off on average (13% of the gap). That passed our check. Against 9 measured levels in insulators, which are less surely assigned, HSE06 gave a value for 7, and was 0.54 eV off on average (8% of the insulator's calculated gap), mostly too low. That missed our marks, but beat predicting no change between like cases. Against 36 measured valence offsets at insulators, HSE06 was 0.73 eV off on average (36% of their size), mostly too low. That missed our marks, but beat predicting no change between like cases. HSE06's isotropic hyperfine couplings were a median of 22% from 9 measured ones. That missed our marks, but beat predicting no change between like cases."], "members": [{"member": "1.6 Å into the amorphous SiO₂ from interface 2, monoclinic HfO₂(001) over amorphous SiO₂ (at Si181, which was bonded to four O)", "note": "In HSE06 these atoms have left their sites in the clean stack, by up to 2.0 Å: in charge +1, Hf268; in charge −1 and −2, O229 and O230. The energies and levels of such a charge include that rearrangement. A cell of twice the area moves HSE06's energy of charge −2 by +0.15 eV, so the values aren't converged to better than that.", "HSE06": 5.67, "HISS": 6.31, "TASK": 5.73, "r²SCAN": 4.79}, {"member": "0.9 Å into the amorphous SiO₂ from interface 2, monoclinic HfO₂(001) over amorphous SiO₂ (at Si187, which was bonded to four O)", "HSE06": 5.59, "HISS": 6.25, "TASK": 5.29, "r²SCAN": 4.74}], "agreement": {"margin": 0.05, "HISS against HSE06": {"on_each_member's_sign": {"agree": 2, "disagree": 0}, "on_each_pair's_order": {"agree": 1, "disagree": 0}, "mean_difference": 0.65, "mean_absolute_difference_as_percent_of_the_mean_size": 11.5, "mean_absolute_difference_in_changes_between_members_as_percent_of_their_mean_size": 25.0}, "TASK against HSE06": {"on_each_member's_sign": {"agree": 2, "disagree": 0}, "on_each_pair's_order": {"agree": 1, "disagree": 0}, "mean_difference": -0.12, "mean_absolute_difference_as_percent_of_the_mean_size": 3.2, "mean_absolute_difference_in_changes_between_members_as_percent_of_their_mean_size": 450.0}, "r²SCAN against HSE06": {"on_each_member's_sign": {"agree": 2, "disagree": 0}, "on_each_pair's_order": {"agree": 0, "disagree": 0, "too_close_to_tell": 1}, "mean_difference": -0.865, "mean_absolute_difference_as_percent_of_the_mean_size": 15.4, "mean_absolute_difference_in_changes_between_members_as_percent_of_their_mean_size": 37.5}}}, {"quantity": "the level −1/−2, in eV over the valence edge of monoclinic HfO₂", "methods_and_checks": ["Plane-wave PAW DFT, with waves that fade out about a cutoff of 510 eV and end at 561, the one k-point (¼, ¼, ¼) and 0.01 eV of Gaussian smearing. The meta-GGA r²SCAN and the screened hybrid HSE06 each relaxed all the atoms, at a fixed lattice. Each cell is a periodic stack of 200 to 350 atoms or so, and a charge's images are corrected for in a model of layered dielectrics. Each charge has the lowest form that a search found near that site with the charge kept at the defect. Where a level lies outside the stack's gap, one of its charges is only metastable, and may lie several eV over a form that gives its carrier to the bands. A layer's band edges are calculated apart, in the same functional on a k-mesh, and lined up by the potential at its inner atoms. They are the bulk material's, and lack a thin layer's confinement, though a monolayer's are those of the lone sheet. A crystal's have r²SCAN's shift from spin–orbit coupling, which nothing else has, and a glass's lie in the tails of its bands. Against 10 measured levels of dangling bonds at Si and SiC under SiO₂, HSE06 was 0.58 eV off on average (28% of the gap). That failed our check, as it did no better between like cases than predicting no change. On Si its +1/0 levels were on average 0.31 eV too low (28%), and its 0/−1 levels 0.13 eV too high (12%). On SiC those of a C adatom over a second-layer C, which may not be the measured centre, were 2.01 eV too high (62%). Against 46 measured levels of main-group defects in bulk crystals, placed in the middle of such stacks' channels, HSE06 gave a value for 43, and was 0.13 eV off on average (7% of the gap). That missed our marks, but beat predicting no change between like cases. Against 24 measured levels of transition metals placed likewise, HSE06 was 0.18 eV off on average (13% of the gap). That passed our check. Against 9 measured levels in insulators, which are less surely assigned, HSE06 gave a value for 7, and was 0.54 eV off on average (8% of the insulator's calculated gap), mostly too low. That missed our marks, but beat predicting no change between like cases. Against 36 measured valence offsets at insulators, HSE06 was 0.73 eV off on average (36% of their size), mostly too low. That missed our marks, but beat predicting no change between like cases. HSE06's isotropic hyperfine couplings were a median of 22% from 9 measured ones. That missed our marks, but beat predicting no change between like cases."], "members": [{"member": "1.6 Å into the amorphous SiO₂ from interface 2, monoclinic HfO₂(001) over amorphous SiO₂ (at Si181, which was bonded to four O)", "note": "In HSE06 these atoms have left their sites in the clean stack, by up to 2.0 Å: in charge +1, Hf268; in charge −1 and −2, O229 and O230. The energies and levels of such a charge include that rearrangement. A cell of twice the area moves HSE06's energy of charge −2 by +0.15 eV, so the values aren't converged to better than that.", "HSE06": 5.73, "HISS": 6.58, "TASK": 5.59, "r²SCAN": 4.89}, {"member": "0.9 Å into the amorphous SiO₂ from interface 2, monoclinic HfO₂(001) over amorphous SiO₂ (at Si187, which was bonded to four O)", "HSE06": 6.26, "HISS": 7.04, "TASK": 6.03}], "agreement": {"margin": 0.05, "HISS against HSE06": {"on_each_member's_sign": {"agree": 2, "disagree": 0}, "on_each_pair's_order": {"agree": 1, "disagree": 0}, "mean_difference": 0.815, "mean_absolute_difference_as_percent_of_the_mean_size": 13.6, "mean_absolute_difference_in_changes_between_members_as_percent_of_their_mean_size": 13.2}, "TASK against HSE06": {"on_each_member's_sign": {"agree": 2, "disagree": 0}, "on_each_pair's_order": {"agree": 1, "disagree": 0}, "mean_difference": -0.185, "mean_absolute_difference_as_percent_of_the_mean_size": 3.1, "mean_absolute_difference_in_changes_between_members_as_percent_of_their_mean_size": 17.0}}}, {"quantity": "the formation energy of charge −1, in eV, with atoms exchanged with their elements and the Fermi level at the valence edge of monoclinic HfO₂", "methods_and_checks": ["Plane-wave PAW DFT, with waves that fade out about a cutoff of 510 eV and end at 561, the one k-point (¼, ¼, ¼) and 0.01 eV of Gaussian smearing. The meta-GGA r²SCAN and the screened hybrid HSE06 each relaxed all the atoms, at a fixed lattice. Each cell is a periodic stack of 200 to 350 atoms or so, and a charge's images are corrected for in a model of layered dielectrics. Each charge has the lowest form that a search found near that site with the charge kept at the defect. Where a level lies outside the stack's gap, one of its charges is only metastable, and may lie several eV over a form that gives its carrier to the bands. A layer's band edges are calculated apart, in the same functional on a k-mesh, and lined up by the potential at its inner atoms. They are the bulk material's, and lack a thin layer's confinement, though a monolayer's are those of the lone sheet. A crystal's have r²SCAN's shift from spin–orbit coupling, which nothing else has, and a glass's lie in the tails of its bands. Against 10 measured levels of dangling bonds at Si and SiC under SiO₂, HSE06 was 0.58 eV off on average (28% of the gap). That failed our check, as it did no better between like cases than predicting no change. On Si its +1/0 levels were on average 0.31 eV too low (28%), and its 0/−1 levels 0.13 eV too high (12%). On SiC those of a C adatom over a second-layer C, which may not be the measured centre, were 2.01 eV too high (62%). Against 46 measured levels of main-group defects in bulk crystals, placed in the middle of such stacks' channels, HSE06 gave a value for 43, and was 0.13 eV off on average (7% of the gap). That missed our marks, but beat predicting no change between like cases. Against 24 measured levels of transition metals placed likewise, HSE06 was 0.18 eV off on average (13% of the gap). That passed our check. Against 9 measured levels in insulators, which are less surely assigned, HSE06 gave a value for 7, and was 0.54 eV off on average (8% of the insulator's calculated gap), mostly too low. That missed our marks, but beat predicting no change between like cases. Against 36 measured valence offsets at insulators, HSE06 was 0.73 eV off on average (36% of their size), mostly too low. That missed our marks, but beat predicting no change between like cases. HSE06's isotropic hyperfine couplings were a median of 22% from 9 measured ones. That missed our marks, but beat predicting no change between like cases."], "members": [{"member": "1.6 Å into the amorphous SiO₂ from interface 2, monoclinic HfO₂(001) over amorphous SiO₂ (at Si181, which was bonded to four O)", "note": "In HSE06 these atoms have left their sites in the clean stack, by up to 2.0 Å: in charge +1, Hf268; in charge −1 and −2, O229 and O230. The energies and levels of such a charge include that rearrangement. A cell of twice the area moves HSE06's energy of charge −2 by +0.15 eV, so the values aren't converged to better than that.", "HSE06": 5.66, "HISS": 6.38, "r²SCAN": 4.65}, {"member": "0.9 Å into the amorphous SiO₂ from interface 2, monoclinic HfO₂(001) over amorphous SiO₂ (at Si187, which was bonded to four O)", "HSE06": 4.05, "HISS": 4.74, "r²SCAN": 3.06}], "agreement": {"margin": 0.05, "all methods": {"on_each_member's_sign": {"agree": 2, "disagree": 0}, "on_each_pair's_order": {"agree": 1, "disagree": 0}}, "HISS against HSE06": {"on_each_member's_sign": {"agree": 2, "disagree": 0}, "on_each_pair's_order": {"agree": 1, "disagree": 0}, "mean_difference": 0.705, "mean_absolute_difference_as_percent_of_the_mean_size": 14.5, "mean_absolute_difference_in_changes_between_members_as_percent_of_their_mean_size": 1.9}, "r²SCAN against HSE06": {"on_each_member's_sign": {"agree": 2, "disagree": 0}, "on_each_pair's_order": {"agree": 1, "disagree": 0}, "mean_difference": -1.0, "mean_absolute_difference_as_percent_of_the_mean_size": 20.6, "mean_absolute_difference_in_changes_between_members_as_percent_of_their_mean_size": 1.2}}}, {"quantity": "the formation energy of charge −2, in eV, with atoms exchanged with their elements and the Fermi level at the valence edge of monoclinic HfO₂", "methods_and_checks": ["Plane-wave PAW DFT, with waves that fade out about a cutoff of 510 eV and end at 561, the one k-point (¼, ¼, ¼) and 0.01 eV of Gaussian smearing. The meta-GGA r²SCAN and the screened hybrid HSE06 each relaxed all the atoms, at a fixed lattice. Each cell is a periodic stack of 200 to 350 atoms or so, and a charge's images are corrected for in a model of layered dielectrics. Each charge has the lowest form that a search found near that site with the charge kept at the defect. Where a level lies outside the stack's gap, one of its charges is only metastable, and may lie several eV over a form that gives its carrier to the bands. A layer's band edges are calculated apart, in the same functional on a k-mesh, and lined up by the potential at its inner atoms. They are the bulk material's, and lack a thin layer's confinement, though a monolayer's are those of the lone sheet. A crystal's have r²SCAN's shift from spin–orbit coupling, which nothing else has, and a glass's lie in the tails of its bands. Against 10 measured levels of dangling bonds at Si and SiC under SiO₂, HSE06 was 0.58 eV off on average (28% of the gap). That failed our check, as it did no better between like cases than predicting no change. On Si its +1/0 levels were on average 0.31 eV too low (28%), and its 0/−1 levels 0.13 eV too high (12%). On SiC those of a C adatom over a second-layer C, which may not be the measured centre, were 2.01 eV too high (62%). Against 46 measured levels of main-group defects in bulk crystals, placed in the middle of such stacks' channels, HSE06 gave a value for 43, and was 0.13 eV off on average (7% of the gap). That missed our marks, but beat predicting no change between like cases. Against 24 measured levels of transition metals placed likewise, HSE06 was 0.18 eV off on average (13% of the gap). That passed our check. Against 9 measured levels in insulators, which are less surely assigned, HSE06 gave a value for 7, and was 0.54 eV off on average (8% of the insulator's calculated gap), mostly too low. That missed our marks, but beat predicting no change between like cases. Against 36 measured valence offsets at insulators, HSE06 was 0.73 eV off on average (36% of their size), mostly too low. That missed our marks, but beat predicting no change between like cases. HSE06's isotropic hyperfine couplings were a median of 22% from 9 measured ones. That missed our marks, but beat predicting no change between like cases."], "members": [{"member": "1.6 Å into the amorphous SiO₂ from interface 2, monoclinic HfO₂(001) over amorphous SiO₂ (at Si181, which was bonded to four O)", "note": "In HSE06 these atoms have left their sites in the clean stack, by up to 2.0 Å: in charge +1, Hf268; in charge −1 and −2, O229 and O230. The energies and levels of such a charge include that rearrangement. A cell of twice the area moves HSE06's energy of charge −2 by +0.15 eV, so the values aren't converged to better than that.", "HSE06": 11.4, "HISS": 12.96, "r²SCAN": 9.53}, {"member": "0.9 Å into the amorphous SiO₂ from interface 2, monoclinic HfO₂(001) over amorphous SiO₂ (at Si187, which was bonded to four O)", "HSE06": 10.31, "HISS": 11.78}], "agreement": {"margin": 0.05, "all methods": {"on_each_member's_sign": {"agree": 2, "disagree": 0}, "on_each_pair's_order": {"agree": 1, "disagree": 0}}, "HISS against HSE06": {"on_each_member's_sign": {"agree": 2, "disagree": 0}, "on_each_pair's_order": {"agree": 1, "disagree": 0}, "mean_difference": 1.51, "mean_absolute_difference_as_percent_of_the_mean_size": 14.0, "mean_absolute_difference_in_changes_between_members_as_percent_of_their_mean_size": 8.3}}}]}